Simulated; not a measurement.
{"formula": "NaPd6Si4", "space_group": "P-6m2", "property": "Bader charges", "method": {"name": "r²SCAN, with Bader's analysis of the density", "program": "our DFT code", "known_error": "In our tests on over 100 crystals, our DFT code's and VASP's mean charges of an element differed by 0.01 e in the median, and by about 0.3 e at most, in perchlorates, where our DFT code's match a calculation with all the electrons."}, "notes": ["Sites are numbered by element in the order of the structure's list, and are given only where an element's atoms differ by 0.05 e or more.", "A Bader charge is not an oxidation state: in a salt it's usually smaller, and in an alloy it also counts how the atoms share the space.", "Our own script averages the atoms' charges, and gives any maximum of the density on a bond between two like atoms of a non-metal or metalloid to those atoms.", "Electrons between the atoms, as in an electride, count as an atom's unless the density has a maximum there."], "values": {"mean_charges_e": {"Na": 0.82, "Pd": -0.53, "Si": 0.59}, "charges_of_unlike_sites_e": {"Pd1": -0.48, "Pd2": -0.58, "Si1": 0.73, "Si2": 0.54}, "mean_basin_volumes_Å3": {"Na": 8.1, "Pd": 17.5, "Si": 13.2}}, "structure": {"cell": {"a": 7.175, "c": 3.729}, "sites": [["Na", "1a", 0, 0, 0], ["Pd", "3j", 0.5348, 0.4652, 0], ["Pd", "3k", 0.1991, 0.8009, 0.5], ["Si", "1c", "1/3", "2/3", 0], ["Si", "3k", 0.8104, 0.1896, 0.5]], "relaxed_in": "r²SCAN", "starting_structure": "a calculated one from the Alexandria database"}, "ground_state": {"method": "r²SCAN", "program": "our DFT code", "energy_above_hull_meV_per_atom": 23, "magnetic_order": "none"}, "run_times": {"this_property": ["Our DFT code, r²SCAN single point with Bader charges (11 atoms, 637 k-points): 59 s on 4 vCPUs (Intel Xeon)."]}}